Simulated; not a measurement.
{"formula": "Cu2O", "space_group": "Imma", "property": "surface energy and work function", "of": {"face": "(1 1 0)", "termination": "half a plane of Cu, with O at 1.24 Å beneath it as cut"}, "method": {"name": "r²SCAN on a slab", "program": "dft", "known_error": "In our r²SCAN tests, work functions were 0.2 eV too low on average and up to 0.7 (37 faces of 16 crystals), and five elements' mean surface energies within 21% of measurement; compounds' are untested."}, "notes": ["The surface stress is rough: in our test on one face of a metal, it went from 0.8 to 1.9 N/m with the mesh and the thickness.", "The cut leaves half of one plane on each side, and a face that ends in a whole plane can have very different values.", "The slab is bare and stoichiometric. A learned potential (PET-OMat) chose its cut and starting positions, from which r²SCAN relaxed it, with its middle held. A reconstruction may have been missed, and no other thickness was tried.", "The remaining notes are on the crystal's structure and ground state.", "r²SCAN binds monovalent Cu in oxides too weakly against divalent Cu and the metal, by about 0.1 eV for each Cu atom in our test against measurement. So it makes Cu₂O unstable against CuO and Cu, though the real one is stable.", "r²SCAN puts Cu's and Ag's filled d levels too high, so such a compound's gap is typically 0.8 to 1.5 eV too narrow, and can close."], "caution": "Some of these results are doubtful; see the notes after them.", "values": {"surface_energy_J_per_m2": 0.86, "work_function_eV": null, "tensile_surface_stress_averaged_over_directions_N_per_m": 0.5, "outer_atoms_move_out_from_slab_middle_A": {"Cu": -1.06}}, "structure": {"cell": {"a": 6.645, "b": 7.445, "c": 3.163}, "sites": [["Cu", "4a", 0, 0, 0], ["Cu", "4c", 0.25, 0.25, 0.25], ["O", "4e", 0, 0.25, 0.993]], "relaxed_in": "r²SCAN", "starting_structure": "a calculated one from the Open Quantum Materials Database", "slab": {"atoms": 36, "thickness_A": 14.9, "surface_cell": {"a": 5.23, "b": 6.33, "gamma": 107.6}}}, "ground_state": {"method": "r²SCAN", "program": "dft", "energy_above_hull_meV_per_atom": 148, "magnetic_order": "none"}, "notes_on_the_results": {"notes": ["The crystal has next to no gap, but the slab has one of 0.22 eV, and its Fermi level is taken at the middle of that. So its levels are unreliable, and aren't given as values.", "Relaxing forms new Cu–O bonds of 1.82 Å in place of severed ones.", "It moves Cu atoms by up to 2.3 Å, so the values are of a face that has rearranged, and may no longer end as it was cut.", "The cut breaks 25.3 Cu–Cu (2.62 Å) and 12.7 Cu–O (1.85 to 1.86 Å) bonds per nm², for the two new faces together.", "Another cut of this face gives 0.82 J/m², as the mean of its two sides.", "The remaining notes are on the crystal's structure and ground state.", "The crystal's relaxation began in space group Pnma with 12 atoms in the primitive cell, and ended within 0.03 Å of the higher symmetry of space group Imma.", "Another structure of this formula, a measured one (COD 9007497) in space group Pn-3m, lies 122 meV per atom below the crystal."]}, "run_times": {"this_property": ["The learned potential PET-OMat, first guess at the structure, which DFT may not use (6 atoms): 20 s on 4 vCPUs (Intel Xeon).", "The learned potential PET-OMat, screening and relaxations of candidate slabs, 3 runs (at most 112 atoms): from 88 s (1 face) to 6.5 min (12 faces) on 16 vCPUs, summing to 9.8 min.", "r²SCAN relaxation in a fixed cell, 4 runs (cell with vacuum): from 74 s (36 atoms, 42 k-points, 6 steps) to 2.1 min (60 atoms, 30 k-points, 5 steps) on 16 vCPUs (Intel Xeon), summing to 7.4 min.", "r²SCAN single point, 7 runs: from 43 s (12 atoms, 1,440 k-points) to 3.0 min (36 atoms, 99 k-points, cell with vacuum) on 16 vCPUs (Intel Xeon), summing to 12 min.", "r²SCAN single point with band energies, 4 runs (cell with vacuum): from 1.8 min (36 atoms, 99 k-points, bands at 29 k-points) to 3.1 min (60 atoms, 72 k-points, bands at 16 k-points) on 16 vCPUs (Intel Xeon), summing to 11 min.", "Together these used 11 vCPU-hours.", "These runs were for 4 cuts of its faces together."]}}